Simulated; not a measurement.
{"formula": "Rb2VIBr5", "space_group": "Imm2", "property": "magnetic ordering temperature, exchange couplings and magnons", "method": {"name": "r²SCAN+U+rVV10 (U = 1 eV on V) fit to collinear orders' energies, with a classical Monte Carlo", "program": "The DFT code and UppASD 6.0.2", "known_error": "On oxides and fluorides with a U it was mostly too low, and came within a quarter of the measured ordering temperature for 7 of 9 in our first test but only 1 of 11 in a second, where it gave 0.1 to 2 times the measured one, and it was far too high for a ferromagnetic iodide."}, "notes": ["These values belong to the calculated collinear order, which may well not be the real one, and another order would have others.", "The couplings are from the energies of collinear orders, with the relaxed crystal held. 12 runs were made, in cells of up to 36 atoms. The k-meshes have 16 to 36 points.", "The Curie–Weiss temperature is much rougher than an ordering temperature, and can have the wrong sign where couplings compete.", "A coupling's neighbours are the number of such pairs that an atom of its first site has, on average.", "With the same couplings, quantum spins S would have mean-field and Curie–Weiss temperatures (S + 1)/S times as large as these classical ones.", "With a U the couplings and magnons may still be too strong. Classical spins order too low, which can hide that in the temperature.", "The values leave out spin–orbit coupling.", "The remaining notes are on the crystal's structure and ground state.", "The ground state's two gaps alone don't show whether spin–orbit coupling has inverted the bands.", "In our tests on five chlorides and bromides, the gap in r²SCAN with a U was up to 1.5 eV too narrow.", "With spin–orbit coupling a gap in r²SCAN+U+rVV10 is usually too narrow, unless the bands are inverted, so it needn't be nearer the real one than the gap without.", "r²SCAN+U+rVV10 can choose the wrong magnetic order, or give one to a crystal that really has none.", "A U can give moments to a compound with one d electron that really has none, as it does the metal SrVO₃, and VO₂, whose ions really pair.", "With a U, an order of the d orbitals can distort a crystal far more than it really does."], "caution": "The crystal's structure or ground state is in some doubt; see the notes after the results.", "structure": {"cell": {"a": 7.35, "b": 7.384, "c": 10.728}, "sites": [["Rb", "2a", 0, 0, 0], ["Rb", "2a", 0, 0, 0.4983], ["V", "2b", 0, 0.5, 0.2453], ["I", "2b", 0, 0.5, 0.5014], ["Br", "2b", 0, 0.5, 0.0113], ["Br", "8e", 0.2371, 0.2623, 0.2497]], "relaxed_in": "r²SCAN+U+rVV10 (U = 1 eV on V)", "starting_structure": "a calculated one from the Alexandria database"}, "values": {"curie_temperature_K": 2.7, "mean_field_temperature_K": 3.5, "curie_weiss_temperature_K": 3.5, "model_keeps_the_order": true, "magnon_bandwidth_meV": 3.7, "spin_wave_stiffness_meV_Å2": 16, "exchange_stiffness_pJ_per_m": 0.02, "mean_spins_with_what_they_induce_μB": {"V": 1.0}, "chief_couplings": [{"pair": "V–V", "distance_Å": 7.35, "neighbours": 2, "J_meV": -0.01}, {"pair": "V–V", "distance_Å": 7.48, "neighbours": 8, "J_meV": 0.12}]}, "ground_state": {"method": "r²SCAN+U+rVV10", "program": "dft", "energy_above_hull_meV_per_atom": 69, "magnetic_order": "ferromagnetic", "kind_of_order_is_decided_in_this_method": false}, "notes_on_the_results": {"notes": ["They are fitted to E = −Σ J e·e over pairs of unit vectors, so a positive J favours parallel spins. There are 3 couplings, out to 7.5 Å, which take in those of longer bonds. Of the couplings, 1 is too small to tell from none, and taken as none. The fit misses the energies by 0.01 meV per spin, where those energies span 0.94 meV per spin.", "All of one atom's couplings add up to: V +0.90 meV.", "In the model this order is stable against every small turn, so no spiral, canting or other order lies lower.", "The magnons are from linear spin-wave theory without anisotropy. Their stiffness is the geometric mean of three principal values that run from 11 to 27 meV Å².", "The remaining notes are on the crystal's structure and ground state.", "The crystal's structure is within 0.1 Å of space group I4mm.", "The crystal's relaxation began in space group I4mm with 9 atoms in the primitive cell, and didn't keep that symmetry.", "The magnetic order is undecided, since the lowest states are too close to rank with confidence. The spins lie 7.3 Å or more apart and hardly couple, so they would be paramagnetic at all but the lowest temperatures.", "The gap depends on the order: in r²SCAN+U+rVV10 and on the same k-points, another state, with opposed spins and no net moment, has a gap that is 0.14 eV wider."]}, "run_times": {"this_property": ["r²SCAN+U+rVV10 single point, 12 runs (spin-polarised): from 12 s (18 atoms, 36 k-points) to 72 s (36 atoms, 16 k-points) on 16 vCPUs (Intel Xeon), summing to 5.9 min.", "UppASD, classical Heisenberg Monte Carlo temperature scan with the model's ground state and spin waves (1 spin and 5 couplings per cell, supercells of some thousands of spins): 24 s on 16 vCPUs (AMD EPYC).", "Together these used 1.7 vCPU-hours."]}}